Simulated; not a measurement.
{"formula": "ThGeS", "space_group": "I4/mmm", "property": "optical response and colour of a metal", "method": {"name": "r²SCAN", "program": "dft", "known_error": "In our tests on 21 metals, its reflectance near 633 nm missed the measured one by 4 percentage points in the median, but by 19 to 28 in copper, TiN and AuAl₂, and in an earlier test by 38 in VN."}, "notes": ["The spectrum is that of independent particles, without local fields or spin–orbit coupling. The free electrons' damping isn't calculated, but taken as 0.1 eV. The transitions between bands are smeared by 0.1 eV, and their lifetimes, which would smooth peaks and dips, are left out.", "A reflectance is a flat surface's at normal incidence, and the colour is that of its mirror reflection in daylight. They and ε are means over polarisations. The film is free-standing and has that mean ε, and the sunlight is AM1.5G. The sphere is far smaller than the wavelength, and a value for a range is a mean over photon energy. The dip is the lowest clear local minimum from 390 to 750 nm, and its place is only rough.", "The lowest plasmon is taken as the first energy at which ε₁ rises through zero with an ε₂ under 2, or under 5 if that zero is sharp. The strongest peak of energy loss can lie far higher. Over 8 eV ε₁ often grazes zero, so the plasmon can be many eV wide, and another zero could have counted. Its energy hasn't been tested against measurement."], "caution": "The crystal's structure or ground state is in some doubt; see the notes after the results.", "structure": {"cell": {"a": 3.967, "c": 17.165}, "sites": [["Th", "4e", 0, 0, 0.1391], ["Ge", "4c", 0, 0.5, 0], ["S", "4e", 0, 0, 0.3122]], "relaxed_in": "r²SCAN", "starting_structure": "a measured one from the Crystallography Open Database"}, "values": {"unscreened_plasma_energy_of_free_electrons_eV": 4.44, "least_unscreened_plasma_energy_over_polarisations_eV": 1.24, "polarisation_of_plasmon_and_onset": "across c", "lowest_plasmon_eV": 17.48, "interband_onset_eV": null, "reflectance_percent": {"450 nm": 37, "550 nm": 38, "633 nm": 39, "650 nm": 39}, "permittivity_at_633_nm": {"ε1": 6.9, "ε2": 8.7}, "dip_in_reflectance": {"wavelength_nm": 470, "reflectance_percent": 37}, "interband_ε2": {"0.5 eV": 23, "0.75 eV": 5.8, "1 eV": 3.5, "1.25 eV": 7.7, "1.5 eV": 8.5, "2 eV": 8.4, "3 eV": 12, "5 eV": 12}, "colour_CIELAB": {"L*": 68, "a*": 0, "b*": 1, "C*": 1}, "sunlight_absorbed_by_an_opaque_piece_percent": 52, "daylight_through_a_10_nm_film_percent": 40, "width_of_hyperbolic_range_eV": 0.81, "absorption_of_a_small_sphere_in_water_um2_per_um3": {"400 to 700 nm": 14, "700 to 1350 nm": 8.8}, "mean_interband_ε2_from_800_to_2500_nm": 7.6}, "ground_state": {"method": "r²SCAN", "program": "dft", "energy_above_hull_meV_per_atom": 0, "magnetic_order": "none"}, "notes_on_the_results": {"notes": ["The free electrons' plasma energy is 4.44 eV (5.4 across c and 1.2 along c). The plasmon is given for light polarised across c, where the crystal conducts best. That polarisation's ε₁ first rises through zero at 1.74 eV, but with an ε₂ of 8.1 that is too damped to count as a plasmon. The lowest zero that is sharp, or has little loss, is the plasmon at 17.48 eV.", "Up to 8 eV, the mean ε₂ of the transitions between bands has local peaks of 12 at 3.2 eV and 14 at 5.4 eV. For light polarised across c, the ε₂ of the transitions between bands is already over 1 at 0.3 eV, the lowest energy that is looked at, so no onset is given. A clear window, in which it stays under 1 just above the plasmon, is looked for only where the plasmon lies under 5 eV.", "At 633 nm, depending on the polarisation, it reflects 37% across c and 41% along c, a contrast of 4 points.", "Between 0.5 and 5 eV, a small sphere of it in water absorbs with its most prominent peak at 4.16 eV, where its cross-section for each volume is 35 μm² per μm³ and ε is 1.1 + 7.3i for the polarisation that absorbs most. The sphere's plasmon needs ε₁ near −3.5 and a small ε₂.", "From 0.34 eV to 1.15 eV the crystal is hyperbolic: ε₁ is negative for one polarisation and positive for another, and in both larger in size than ε₂. The loss matters least at 0.84 eV, where ε is −38 + 9.6i across c and 15 + 3.7i along c. Its lower end is set by the positive ε₁, and just beyond it ε is 4.5 + 4.8i along c. Its upper end is set by the negative ε₁, and just beyond it ε is −7.8 + 7.9i across c.", "The remaining notes are on the crystal's structure and ground state.", "Learned potentials relaxed some other structures of this formula and put them higher, and DFT didn't calculate them, so one may still be lower."]}, "run_times": {"this_property": ["r²SCAN single point with independent-particle optics (6 atoms, 512 k-points, 63 empty bands): 17 min on 4 vCPUs (AMD EPYC)."]}}